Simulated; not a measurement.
{"formula": "NiPuBr6", "space_group": "C2/m", "property": "band gap", "method": {"name": "HSE06, without phonons or spin–orbit coupling", "program": "dft", "known_error": "We have no test on such magnets, and in our tests on four magnetic dioxides of actinides HSE06 missed the measured gap by 0.3 eV on average."}, "notes": ["Whether the gap is direct is judged in the zone of the magnetic cell, which is twice as large as the crystal's primitive cell and folds its bands.", "Spin–orbit coupling, which is left out, splits a partly filled f shell, and may change this gap markedly.", "The remaining notes are on the crystal's structure and ground state.", "A partly filled 5f shell has several states in r²SCAN, and a calculation can end in one that is up to 0.1 eV per atom above the lowest, with another gap and another ranking of the magnetic orders.", "r²SCAN puts the filled 5f levels of plutonium too high and the empty ones too low, so the real gap may be much wider than r²SCAN's, as it was by 1.5 to 2 eV in our tests of three dioxides.", "r²SCAN+U+rVV10 can choose the wrong magnetic order, or give one to a crystal that really has none."], "caution": "Some of these results are doubtful; see the notes after them.", "values": {"band_gap_eV": 1.85, "gap_type": "indirect", "least_direct_gap_eV": 1.88, "band_gap_with_spin_orbit_eV": null, "sizes_of_the_largest_moments_within_atomic_spheres_μB": {"Pu": 4.14, "Ni": 1.65}}, "structure": {"cell": {"a": 6.613, "b": 11.475, "c": 6.584, "beta": 108.13}, "sites": [["Ni", "2a", 0, 0, 0], ["Pu", "2d", 0, 0.5, 0.5], ["Br", "4i", 0.2489, 0, 0.7587], ["Br", "8j", 0.2256, 0.1585, 0.2331]], "relaxed_in": "r²SCAN+U+rVV10 (U = 2.4 eV on Ni)", "starting_structure": "a calculated one from the Alexandria database"}, "ground_state": {"method": "r²SCAN+U+rVV10", "program": "dft", "energy_above_hull_meV_per_atom": 61, "band_gap_eV": 0.88, "band_gap_with_spin_orbit_eV": 0.87, "magnetic_order": "antiferromagnetic"}, "notes_on_the_results": {"notes": ["HSE06's state is the lower of two that were found with the d or f orbitals filled differently, by 3 meV per atom.", "HSE06 with spin–orbit coupling isn't set up here for magnets. The change that the coupling makes in r²SCAN+U+rVV10 would leave a gap of 1.85 eV, but what it does to this partly filled shell there needn't hold in HSE06.", "The remaining notes are on the crystal's structure and ground state.", "The ground state's moments on plutonium are the spins alone, without the orbital moments that spin–orbit coupling brings. The real moments on plutonium, and their order, may be quite different, or they may vanish."]}, "run_times": {"this_property": ["HSE06 single point with band energies, 2 runs (16 atoms, 18 k-points, bands at 9 k-points, spin-polarised): 10 to 16 min each on 16 vCPUs (AMD EPYC).", "PBEsol+U single point, with its SCF unconverged (16 atoms, 8 k-points, spin-polarised): 2.0 min on 4 vCPUs (Intel Xeon).", "PBEsol+U single point, 2 runs (16 atoms, 8 k-points, spin-polarised): 23 s to 5.7 min each on 4 vCPUs (Intel Xeon).", "PBEsol+U search for the lowest filling of the orbitals (16 atoms, 8 k-points, spin-polarised, light settings): 4.8 min on 4 vCPUs (Intel Xeon).", "Together these used 7.8 vCPU-hours."]}}